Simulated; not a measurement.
{"material": "rutile TiO₂ with 2 Al for Ti and 2 F for O in 8 formula units, in the lowest arrangement found, stress-free", "wanted": "its permittivity, soft modes and gap, as a capacitor's dielectric", "series": ["rutile TiO₂ with 2 Al for Ti in 8 formula units, made neutral, in the lowest arrangement found, stress-free: what makes it neutral changes", "rutile TiO₂ with n times 1 Al for Ti and 1 F for O, in the lowest arrangement found, stress-free: the share changes", "rutile TiO₂ with 2 M for Ti and 2 F for O in 8 formula units, in the lowest arrangement found, stress-free: M changes"], "method": "Plane-wave PAW DFT in VASP 6.6.1 (a patched build, r10), at 0 K and without spin, in a neutral periodic cell, Ti₆Al₂O₁₄F₂. It has a cutoff of 600 eV, mostly the GW potentials, a correction for Pulay stress, and 16 k-points, moved a quarter of a step off Γ. The learned potential PET-MAD relaxed all 96 distinct arrangements of the added and missing atoms. It then searched for distortions from 222 shaken starts, and PBEsol relaxed its lowest 6 minima and went on from the lowest. The arrangements had two searches, of which the second and longer favoured symmetric ones, and replaced the first only if PBEsol put it 3 meV per formula unit lower. Each functional relaxed the atoms and the lattice itself, and went on downhill wherever a vibration at Γ was unstable, alone or with a strain, whose stiffness was taken from the learned potential. So only distortions with this cell's period were tried. Force constants are by central differences: along all 69 directions in PBEsol, and along the soft and polar ones (8 in r²SCAN+rVV10 and 9 in the LDA) in the others, with PBEsol's between the rest. Optical permittivities and Born charges are by perturbation theory, which VASP doesn't have for meta-GGAs. So each permittivity that is labelled r²SCAN+rVV10 has that functional's structure and forces, but PBEsol's optical part and Born charges on that structure. For fields of 1 MV/cm, the atoms are relaxed at fixed strain under the field's forces on their zero-field Born charges, with the symmetry that the field leaves. Gaps are on a finer mesh through Γ. A hybrid's is for the r²SCAN+rVV10 structure, as PBEsol's gap there plus the hybrid's change from it on a coarse mesh. The dielectric-dependent hybrid is PBE0 with its share of exact exchange set to 1 over PBEsol's mean optical permittivity there.", "definitions": "Permittivities are relative and at fixed strain, for one domain with classical ions at 0 K, and have no part from moving walls, hopping defects or carriers. a, b and c are the conventional axes of the ideal rutile structure, as this cell deforms them. Where it shears them, values along a, b and c are along the three perpendicular directions that lie nearest to them. A mean is a third of the trace. A numerical range is for every force constant being 0.1 eV/Å² stiffer or softer, and a permittivity is given as over a value where a direction that carries a dipole is too flat to resolve. The permittivity between two fields is the change in electric displacement over the change in field, each applied to the relaxed cell. An axis's soft mode is the lowest transverse vibration that gives at least a tenth of the ions' permittivity along it, or else the one that gives most. Where several give about a tenth, a slight change in the forces can change which that is. A negative frequency is an imaginary one. A polar distortion is one that allows a polarisation which the ions on their ideal sites wouldn't, and may be only a dopant's off-centring. Shifts are from the nearest ideal sites, less the anions' mean shift. Their polarisation has no part from the electrons, and includes that of the atoms that move around a dopant or vacancy, which isn't ferroelectricity. Space groups hold within 0.012 Å, and coordinations are Hoppe's effective ones. A cell's framework is the bonds of the cations on Ti's sites, up to 1.3 times each one's mean length. The cell counts as its phase while it keeps most of the ideal framework's bonds, gains few others, and keeps roughly its shape, so it may be tilted, distorted, or rebuilt around a dopant.", "known_errors": ["Against measurements, where the first method is judged by marks that were set beforehand. In these checks alone, a cell with any polar distortion counts as having a 1/ε of 0, since none of the measured crystals is ferroelectric.", "1/ε of rutile, anatase, SnO₂ and GeO₂ at room temperature, in r²SCAN+rVV10, PBEsol and the LDA: 7 values are off by a mean 27%, 31% and 21%, or with signs −23%, −31% and −19% (mark 20%). That misses.", "1/ε of rutile, titanates and BaZrO₃ under 50 K, in r²SCAN+rVV10, PBEsol and the LDA: 6 values are off by a mean 32%, 49% and 31%, or with signs −27%, −49% and −2.7% (mark 20%). That misses.", "1/ε between undoped oxides or their axes, in r²SCAN+rVV10, PBEsol and the LDA: 20 changes are off by 23%, 24% and 26% of their mean size (mark 50%); the sign is right in 20, 20 and 20 of 20 (mark 80%). That passes. Scored again afterwards, with each polar cell's own permittivity: 20 changes are off by 24%, 26% and 26% of their mean size; the sign is right in 20, 19 and 20 of 20.", "1/ε with doping or alloying, in rutile, perovskites and MgO, where Al in rutile has only a sign, in r²SCAN+rVV10, PBEsol and the LDA: 7 changes are off by 132%, 122% and 136% of their mean size (mark 50%); the sign is right in 8, 5 and 7 of 10 (mark 80%). That misses. Scored again afterwards, with each polar cell's own permittivity: 7 changes are off by 62%, 72% and 63% of their mean size; the sign is right in 8, 6 and 7 of 10.", "SrTiO₃'s permittivity between ±1 MV/cm at room temperature, from a fit that is probably extrapolated, and which of two directions in rutile a field lowers more, in r²SCAN+rVV10, PBEsol and the LDA: 1 value is off by 39%, 54% and 17%, or with signs 39%, 54% and 17% (mark 30%); the sign is right in 1, 1 and 1 of 1 (mark 100%). That misses.", "Undoped oxides' soft modes at room temperature, in r²SCAN+rVV10, PBEsol and the LDA: 11 values are off by a mean 17%, 27% and 15%, or with signs −14%, −27% and −9% (mark 15%). That misses.", "Undoped oxides' lattice constants at room temperature, in r²SCAN+rVV10, PBEsol and the LDA: 12 values are off by a mean 0.2%, 0.3% and 1.2%, or with signs −0.2%, −0.3% and −1.2% (mark 0.5%). That passes.", "Undoped oxides' optical permittivity, which for the first method is PBEsol's on its structure, in r²SCAN+rVV10, PBEsol and the LDA: 7 values are off by a mean 15%, 16% and 15%, or with signs 15%, 16% and 15% (mark 10%). That misses.", "Undoped oxides' gaps, mostly optical ones, in HSE06, the dielectric-dependent hybrid, r²SCAN+rVV10, PBEsol and the LDA: 18 values are off by a mean 8%, 6%, 29%, 42% and 40%, or with signs −2.6%, 3.0%, −29%, −42% and −40% (mark 10%); 11 changes are off by 38%, 20%, 38%, 48% and 43% of their mean size (mark 50%); the sign is right in 10, 11, 10, 9 and 10 of 11 (mark 80%). That passes.", "Undoped rutile TiO₂ is much too soft here. Its permittivity in r²SCAN+rVV10 is about 270 along a and 440 along c, against a measured 90 and 167 at room temperature, and 115 and 251 at 4 K (Samara and Peercy). So it probably turns polar too readily with strain or dopants. In PBEsol even the stress-free crystal distorts, by its vibration at (½, ½, ¼), which the real one doesn't.", "A ferroelectric cell's permittivity is that of one frozen domain. So a dopant or strain that makes it more polar can lower it here, and yet raise it at room temperature, by bringing the Curie point nearer. No such permittivity has a check against measurements.", "A finer k-mesh moved a soft mode's force constant by up to 0.1 eV/Å² in rutile, anatase and SrTiO₃, which is about 3% of a permittivity of 100, and 30% of one of 1,000. Equivalent axes can differ by as much. Four cases were repeated whole on finer meshes, which moved their gaps by under 1%.", "In the first 63 repeats in Quantum ESPRESSO, with other potentials, PBEsol's 1/ε differed by a median 3%. Soft crystals differed more: KTaO₃'s permittivity was about 330 here and 2,500 there, and BaO's 109 and 75.", "A doped cell is one arrangement, and not an average over them. So the arrangement, and the cell's shape, can decide the sign of a change, and of a trend with the share.", "The learned potential slightly favours polar forms. Of the first 135 cells that were searched again from another seed, two ended lower, by 1 and 4 meV per formula unit. "], "static_permittivity_along_a_b_c": {"r²SCAN+rVV10": [41.6, 41.6, 65.6], "PBEsol": [44.8, 44.8, 78.7], "LDA": [43.8, 43.8, 67.4]}, "mean_static_permittivity": {"r²SCAN+rVV10": 49.6, "PBEsol": 56.1, "LDA": 51.7}, "principal_static_permittivities": {"r²SCAN+rVV10": [34.5, 48.6, 65.6], "PBEsol": [37.7, 51.8, 78.8], "LDA": [35.1, 52.5, 67.4]}, "optical_permittivity_along_a_b_c": {"PBEsol on the r²SCAN+rVV10 structure": [5.38, 5.38, 6.52], "PBEsol": [5.32, 5.32, 6.5], "LDA": [5.43, 5.43, 6.59]}, "along c (the most polarisable axis in PBEsol)": {"static_permittivity's_numerical_range": {"r²SCAN+rVV10": [64.3, 67.0], "PBEsol": [76.7, 80.9], "LDA": [66.1, 68.8]}, "permittivity_between_fields_of_±1_MV_per_cm": {"r²SCAN+rVV10": 64.8, "PBEsol": 77.4, "LDA": 66.6}, "polarisation_gained_in_each_field_uC_per_cm2": {"r²SCAN+rVV10": [5.9, 5.41], "PBEsol": [7.17, 6.36], "LDA": [6.05, 5.58]}, "energy_stored_in_each_field_J_per_cm3": {"r²SCAN+rVV10": [2.96, 2.62], "PBEsol": [3.58, 3.08], "LDA": [3.03, 2.71]}}, "soft_mode_along_a_b_c_per_cm": {"r²SCAN+rVV10": [100, 100, 152], "PBEsol": [96, 96, 142], "LDA": [93, 93, 152]}, "its_share_of_the_ions'_permittivity": {"r²SCAN+rVV10": [0.23, 0.23, 0.49], "PBEsol": [0.24, 0.24, 0.51], "LDA": [0.25, 0.25, 0.49]}, "the_cell's_lowest_and_highest_optical_vibration_per_cm": {"PBEsol": [96, 815]}, "gap_eV": {"r²SCAN+rVV10": 2.62, "PBEsol": 2.25, "LDA": 2.21, "HSE06": 3.88, "dielectric-dependent hybrid": 3.9}, "dielectric-dependent_hybrid's_share_of_exact_exchange": 0.174, "space_group": {"r²SCAN+rVV10": "Cm, whose arrangement is itself polar", "PBEsol": "Cm, whose arrangement is itself polar", "LDA": "Cm, whose arrangement is itself polar"}, "a_b_c_A": {"r²SCAN+rVV10": [4.567, 4.567, 2.918], "PBEsol": [4.584, 4.584, 2.911], "LDA": [4.532, 4.532, 2.894]}, "angles_deg": {"r²SCAN+rVV10": [90.0, 90.0, 88.2], "PBEsol": [90.0, 90.0, 88.1], "LDA": [90.1, 90.1, 88.4]}, "volume_per_formula_unit_A3": {"r²SCAN+rVV10": 30.41, "PBEsol": 30.57, "LDA": 29.7}, "mean_polar_shift_of_Ti_along_a_b_c_A": {"r²SCAN+rVV10": [-0.006, -0.006, 0.04], "PBEsol": [-0.004, -0.004, 0.041], "LDA": [-0.01, -0.01, 0.04]}, "polarisation_of_the_ions'_shifts_by_formal_charges_uC_per_cm2": {"r²SCAN+rVV10": 5.4, "PBEsol": 5.7, "LDA": 5.7}, "what_explains_them_in_r²SCAN+rVV10": {"by_element": {"Al": {"mean_bond_A": 1.891, "shortest_bond_A": 1.866, "coordination": 6.0, "largest_shift_A": 0.02, "mean_PBEsol_born_charge_along_a_b_c_e": [3.72, 3.72, 3.47]}, "Ti": {"mean_bond_A": 1.929, "shortest_bond_A": 1.778, "coordination": 5.5, "largest_shift_A": 0.29, "mean_PBEsol_born_charge_along_a_b_c_e": [5.18, 5.18, 6.7]}, "O": {"largest_shift_A": 0.09, "mean_PBEsol_born_charge_along_a_b_c_e": [-2.54, -2.54, -3.15]}, "F": {"largest_shift_A": 0.09, "mean_PBEsol_born_charge_along_a_b_c_e": [-1.49, -1.49, -1.53]}}, "framework's_bonds": {"ideal": 48, "lost": 0, "new": 0}, "valence_edge": {"over_the_mean_potential_at_the_oxygen_cores_eV": 122.62, "elements'_shares": {"O": 0.95}}, "conduction_edge": {"over_the_mean_potential_at_the_oxygen_cores_eV": 125.24, "elements'_shares": {"Ti": 0.92, "O": 0.07}}}, "changes": {"from": "rutile TiO₂, stress-free", "1000 over the mean static permittivity": {"r²SCAN+rVV10": 17.1, "PBEsol": 15.7, "LDA": 15.3, "methods_agree_on_the_sign": "yes"}, "the permittivity between fields of ±1 MV/cm along the most polarisable axis": {"r²SCAN+rVV10": -239.2, "PBEsol": -337.6, "LDA": -205.4, "methods_agree_on_the_sign": "yes"}, "the gap, in eV": {"r²SCAN+rVV10": 0.41, "PBEsol": 0.38, "LDA": 0.37, "HSE06": 0.48, "dielectric-dependent hybrid": 0.9, "methods_agree_on_the_sign": "yes"}}, "r²SCAN+rVV10_structure": {"cell_A": [[4.637, 4.637, -0.003], [4.495, -4.495, 0.0], [-4.564, -0.069, -5.835]], "fractional_positions": {"Al": "0.3779 0.8761 0.7523; 0.6301 0.1266 0.2532", "Ti": "0.0949 0.6128 0.2255; 0.8774 0.3635 0.7269; 0.2729 0.2545 0.5091; 0.9577 0.0016 0.0031; 0.7854 0.7498 0.4996; 0.4891 0.5024 0.0047", "O": "0.3758 0.1738 0.7515; 0.3758 0.5778 0.7515; 0.0700 0.7551 0.5101; 0.1269 0.3212 0.2489; 0.1269 0.9277 0.2489; 0.1924 0.4997 0.9994; 0.8764 0.0706 0.7530; 0.8764 0.6824 0.7530; 0.5541 0.2456 0.4913; 0.9432 0.2463 0.4926; 0.6241 0.4272 0.2533; 0.6815 0.0007 0.0013; 0.6241 0.8261 0.2533; 0.8005 0.4996 0.9991", "F": "0.4531 0.7584 0.5169; 0.3135 0.0007 0.0014"}}, "run_times": ["a search with the learned potential PET-MAD, 4 runs (24 atoms): 101 to 150 s each on 16 vCPUs (AMD EPYC, Intel Xeon).", "a search with the learned potential PET-MAD, 4 runs (24 atoms): 127 to 162 s each on 32 vCPUs (AMD EPYC, Intel Xeon).", "PBEsol relaxation in VASP, 26 runs (24 atoms): 53 to 329 s each on 16 vCPUs (AMD EPYC, Intel Xeon).", "PBEsol forces on displaced atoms in VASP, 10 runs (24 atoms): 556 to 1,708 s each on 16 vCPUs (AMD EPYC, Intel Xeon).", "r²SCAN+rVV10 relaxation in VASP, 5 runs (24 atoms): 306 to 2,374 s each on 16 vCPUs (AMD EPYC, Intel Xeon).", "PBEsol permittivity and Born charges by perturbation theory in VASP, 3 runs (24 atoms): 464 to 1,148 s each on 16 vCPUs (AMD EPYC).", "r²SCAN+rVV10 forces on displaced atoms in VASP, 6 runs (24 atoms): 585 to 1,204 s each on 16 vCPUs (AMD EPYC, Intel Xeon).", "r²SCAN+rVV10 relaxation under constant forces in VASP, 2 runs (24 atoms): 741 to 980 s each on 16 vCPUs (AMD EPYC).", "r²SCAN+rVV10 levels on a fine mesh in VASP (24 atoms): 492 s on 16 vCPUs (AMD EPYC).", "PBEsol relaxation under constant forces in VASP, 2 runs (24 atoms): 145 to 230 s each on 16 vCPUs (AMD EPYC, Intel Xeon).", "PBEsol levels on a fine mesh in VASP, 5 runs (24 atoms): 161 to 357 s each on 16 vCPUs (AMD EPYC, Intel Xeon).", "LDA relaxation in VASP, 4 runs (24 atoms): 44 to 309 s each on 16 vCPUs (AMD EPYC, Intel Xeon).", "LDA forces on displaced atoms in VASP, 3 runs (24 atoms): 140 to 555 s each on 16 vCPUs (AMD EPYC, Intel Xeon).", "LDA permittivity and Born charges by perturbation theory in VASP (24 atoms): 857 s on 16 vCPUs (Intel Xeon).", "LDA relaxation under constant forces in VASP, 2 runs (24 atoms): 182 to 213 s each on 16 vCPUs (AMD EPYC).", "LDA levels on a fine mesh in VASP (24 atoms): 208 s on 16 vCPUs (AMD EPYC).", "HSE06 single point in VASP, 4 runs (24 atoms): 594 to 746 s each on 32 vCPUs (AMD EPYC).", "dielectric-dependent hybrid single point in VASP (24 atoms): 579 s on 32 vCPUs (AMD EPYC)."]}